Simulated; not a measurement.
{"series": "cyclo[CH2CH2CH2CHCHCH]* → chd* + H* (chd is 1,3-cyclohexadiene, C6H8), on the clean faces of conductors", "what_changes": "the face", "about": "These values are gathered from the members' own records, and the series may have further members that aren't given here. A pair of members is compared in the methods that have both. The methods disagree on it if two put it in opposite orders, each by more than any stated margin, and it's otherwise too close to tell if one is within that margin. Signs are counted likewise. A percentage is null where the mean size is within the margin. Agreement between methods doesn't show that they're right.", "quantities": [{"quantity": "the reaction's energy, in eV", "methods_and_checks": ["Plane-wave PAW DFT. rev-vdW-DF2 made the structures and vibrations, from starts that learned potentials proposed, and r²SCAN+rVV10, optB88-vdW and RPBE are single points on those structures. optB88-vdW is close kin to rev-vdW-DF2, so their agreement shows little, and RPBE has no dispersion, so it binds large fragments too weakly. A star marks what is adsorbed. Each fragment is alone in its cell on a clean face, where a film that grows is crowded and rough. Energies are electronic, with no zero-point energy unless they say so. Against 9 binding energies of H, O and small molecules on Ru, Rh and Ir, derived from measurements, the mean absolute error was 0.33 eV (29% of the mean size) in rev-vdW-DF2, 0.49 (43%) in r²SCAN+rVV10, 0.33 (29%) in optB88-vdW and 0.29 (25%) in RPBE. In rev-vdW-DF2, all of them were too strong. RPBE's error is mostly that of NH₃ and two alkanes, which it binds too weakly or not at all. In rev-vdW-DF2, 7 differences between them of over 0.2 eV (0.61 on average) were 25% off, and 100% had the right sign. So rev-vdW-DF2 missed our pass mark (0.2 eV and 25%, with differences under 50% off and 85% right in sign). Trends between faces are barely tested. No measured case had a halogen, a precursor or a large ligand, or was on Mo or a compound."], "members": [{"member": "Al₃Ti(110)", "rev-vdW-DF2": 0.66, "r²SCAN+rVV10": 0.74, "optB88-vdW": 0.66, "RPBE": 0.84}, {"member": "C49-TiSi₂(021)", "note": "cyclo[CH2CH2CH2CHCHCH]* moves an atom of the slab by 1.25 Å, so it doesn't simply lie on the face as that was cut.", "rev-vdW-DF2": 0.17, "r²SCAN+rVV10": 0.13, "optB88-vdW": 0.18, "RPBE": 0.11}, {"member": "C54-TiSi₂(111)", "rev-vdW-DF2": 0.37, "r²SCAN+rVV10": 0.42, "optB88-vdW": 0.37, "RPBE": 0.6}, {"member": "C54-TiSi₂(131)", "rev-vdW-DF2": 0.09, "r²SCAN+rVV10": 0.14, "optB88-vdW": 0.15, "RPBE": 0.32}, {"member": "Co(0001)", "rev-vdW-DF2": -0.15, "r²SCAN+rVV10": -0.25, "optB88-vdW": -0.04, "RPBE": 0.12}, {"member": "CsCl-type RuSi(110)", "rev-vdW-DF2": -0.03, "r²SCAN+rVV10": -0.07, "optB88-vdW": 0.05, "RPBE": 0.15}, {"member": "Cu(111)", "rev-vdW-DF2": 0.3, "r²SCAN+rVV10": 0.28, "optB88-vdW": 0.29, "RPBE": 0.24}, {"member": "Ir(100)", "rev-vdW-DF2": -0.56, "r²SCAN+rVV10": -0.66, "optB88-vdW": -0.48, "RPBE": -0.42}, {"member": "Ir(111)", "rev-vdW-DF2": -0.27, "r²SCAN+rVV10": -0.31, "optB88-vdW": -0.21, "RPBE": -0.1}, {"member": "Ir(211)", "rev-vdW-DF2": -0.59, "r²SCAN+rVV10": -0.71, "optB88-vdW": -0.5, "RPBE": -0.43}, {"member": "Mo(110)", "rev-vdW-DF2": -0.47, "r²SCAN+rVV10": -0.57, "optB88-vdW": -0.38, "RPBE": -0.27}, {"member": "Mo(111)", "rev-vdW-DF2": -0.42, "r²SCAN+rVV10": -0.48, "optB88-vdW": -0.37, "RPBE": -0.22}, {"member": "Mo(321)", "rev-vdW-DF2": -0.53, "r²SCAN+rVV10": -0.61, "optB88-vdW": -0.5, "RPBE": -0.47}, {"member": "Mo₃Si(110)", "rev-vdW-DF2": 0.45, "r²SCAN+rVV10": 0.47, "optB88-vdW": 0.52, "RPBE": 0.67}, {"member": "Mo₅Si₃(110)", "rev-vdW-DF2": -0.34, "r²SCAN+rVV10": -0.39, "optB88-vdW": -0.3, "RPBE": -0.2}, {"member": "Ni(111)", "rev-vdW-DF2": -0.1, "r²SCAN+rVV10": -0.04, "optB88-vdW": -0.02, "RPBE": 0.13}, {"member": "Pt(111)", "rev-vdW-DF2": -0.15, "r²SCAN+rVV10": -0.3, "optB88-vdW": -0.03, "RPBE": 0.07}, {"member": "Rh(100)", "rev-vdW-DF2": -0.39, "r²SCAN+rVV10": -0.48, "optB88-vdW": -0.31, "RPBE": -0.16}, {"member": "Rh(111)", "rev-vdW-DF2": -0.23, "r²SCAN+rVV10": -0.29, "optB88-vdW": -0.15, "RPBE": -0.04}, {"member": "Rh(211)", "rev-vdW-DF2": -0.35, "r²SCAN+rVV10": -0.42, "optB88-vdW": -0.28, "RPBE": -0.14}, {"member": "Ru(0001)", "rev-vdW-DF2": -0.26, "r²SCAN+rVV10": -0.34, "optB88-vdW": -0.14, "RPBE": -0.05}, {"member": "Ru(10-11)", "rev-vdW-DF2": -0.5, "r²SCAN+rVV10": -0.61, "optB88-vdW": -0.44, "RPBE": -0.32}, {"member": "Ru(10-15)", "rev-vdW-DF2": -0.47, "r²SCAN+rVV10": -0.55, "optB88-vdW": -0.39, "RPBE": -0.31}, {"member": "RuAl(100)", "rev-vdW-DF2": 0.11, "r²SCAN+rVV10": 0.33, "optB88-vdW": 0.03, "RPBE": 0.17}, {"member": "RuAl(110)", "rev-vdW-DF2": -0.37, "r²SCAN+rVV10": -0.38, "optB88-vdW": -0.34, "RPBE": -0.26}, {"member": "TiN(100)", "rev-vdW-DF2": 1.11, "r²SCAN+rVV10": 1.14, "optB88-vdW": 1.05, "RPBE": 1.15}, {"member": "TiSi(210)", "rev-vdW-DF2": 0.23, "r²SCAN+rVV10": 0.29, "optB88-vdW": 0.3, "RPBE": 0.48}, {"member": "Ti₅Si₃(0001)", "note": "cyclo[CH2CH2CH2CHCHCH]* has no spin in r²SCAN+rVV10, which would make the slab a stronger magnet. Its energy includes rev-vdW-DF2's change with spin less the clean slab's, of -0.04 eV. cyclo[CH2CH2CH2CHCHCH]* had the program's warning on its electronic state: unconfirmed state. chd* has no spin in r²SCAN+rVV10, which would make the slab a stronger magnet. Its energy includes rev-vdW-DF2's change with spin less the clean slab's, of -0.02 eV. chd* had the program's warning on its electronic state: unconfirmed state. H* has no spin in r²SCAN+rVV10, which would make the slab a stronger magnet. Its energy includes rev-vdW-DF2's change with spin less the clean slab's, of -0.03 eV. H* had the program's warning on its electronic state: changed order, unconfirmed state.", "rev-vdW-DF2": -1.15, "r²SCAN+rVV10": -1.15, "optB88-vdW": -1.06, "RPBE": -0.76}, {"member": "W(110)", "rev-vdW-DF2": -0.52, "r²SCAN+rVV10": -0.64, "optB88-vdW": -0.46, "RPBE": -0.39}, {"member": "hexagonal MoSi₂(10-11)", "rev-vdW-DF2": -0.16, "r²SCAN+rVV10": -0.28, "optB88-vdW": -0.13, "RPBE": -0.05}, {"member": "tetragonal MoSi₂(110)", "rev-vdW-DF2": -0.08, "r²SCAN+rVV10": -0.05, "optB88-vdW": -0.08, "RPBE": 0.09}, {"member": "tetragonal MoSi₂(112)", "rev-vdW-DF2": -0.27, "r²SCAN+rVV10": -0.3, "optB88-vdW": -0.32, "RPBE": -0.25}, {"member": "tetragonal WSi₂(112)", "rev-vdW-DF2": -0.48, "r²SCAN+rVV10": -0.55, "optB88-vdW": -0.45, "RPBE": -0.29}, {"member": "β-Mo₂N(001)", "rev-vdW-DF2": -0.29, "r²SCAN+rVV10": -0.25, "optB88-vdW": -0.26, "RPBE": -0.23}, {"member": "γ-TiAl(110)", "rev-vdW-DF2": 0.28, "r²SCAN+rVV10": 0.29, "optB88-vdW": 0.29, "RPBE": 0.32}], "agreement": {"margin": 0.05, "all methods but RPBE": {"on_each_member's_sign": {"agree": 29, "disagree": 0, "too_close_to_tell": 6}, "on_each_pair's_order": {"agree": 505, "disagree": 3, "too_close_to_tell": 87}}, "all methods": {"on_each_member's_sign": {"agree": 26, "disagree": 5, "too_close_to_tell": 4}, "on_each_pair's_order": {"agree": 488, "disagree": 12, "too_close_to_tell": 95}}, "r²SCAN+rVV10 against rev-vdW-DF2": {"on_each_member's_sign": {"agree": 32, "disagree": 0, "too_close_to_tell": 3}, "on_each_pair's_order": {"agree": 524, "disagree": 1, "too_close_to_tell": 70}, "mean_difference": -0.0311, "mean_absolute_difference_as_percent_of_the_mean_size": 18.5, "mean_absolute_difference_in_changes_between_members_as_percent_of_their_mean_size": 18.3}, "optB88-vdW against rev-vdW-DF2": {"on_each_member's_sign": {"agree": 30, "disagree": 0, "too_close_to_tell": 5}, "on_each_pair's_order": {"agree": 526, "disagree": 0, "too_close_to_tell": 69}, "mean_difference": 0.046, "mean_absolute_difference_as_percent_of_the_mean_size": 15.6, "mean_absolute_difference_in_changes_between_members_as_percent_of_their_mean_size": 11.8}, "RPBE against rev-vdW-DF2": {"on_each_member's_sign": {"agree": 27, "disagree": 4, "too_close_to_tell": 4}, "on_each_pair's_order": {"agree": 510, "disagree": 8, "too_close_to_tell": 77}, "mean_difference": 0.156, "mean_absolute_difference_as_percent_of_the_mean_size": 44.2, "mean_absolute_difference_in_changes_between_members_as_percent_of_their_mean_size": 22.2}}}, {"quantity": "the barrier, as the rise from the reactants to the highest of them, the top and the products, in eV", "methods_and_checks": ["Plane-wave PAW DFT. rev-vdW-DF2 made the structures and vibrations, from starts that learned potentials proposed, and r²SCAN+rVV10, optB88-vdW and RPBE are single points on those structures. optB88-vdW is close kin to rev-vdW-DF2, so their agreement shows little, and RPBE has no dispersion, so it binds large fragments too weakly. A star marks what is adsorbed. Each fragment is alone in its cell on a clean face, where a film that grows is crowded and rough. Energies are electronic, with no zero-point energy unless they say so. Against 15 barriers of small molecules on Ru, Rh, Ir and NiAl, derived from measurements (three are those of functionals that match molecular beams, one of them RPBE), the mean absolute error was 0.41 eV (46% of the mean size) in rev-vdW-DF2, 0.50 (55%) in r²SCAN+rVV10, 0.35 (39%) in optB88-vdW and 0.16 (18%) in RPBE. On average rev-vdW-DF2 put the 7 from the gas 0.56 eV (77%) too low, the 5 splittings on the surface 0.29 eV (31%) too low and the 3 recombinations 0.28 eV (22%) too high. In rev-vdW-DF2, 29 differences between them of over 0.2 eV (0.87 on average) were 58% off, and 86% had the right sign. So rev-vdW-DF2 missed our pass mark (0.2 eV and 25%, with differences under 50% off and 85% right in sign). RPBE met it. Trends between faces are barely tested. No measured case had a halogen, a precursor or a large ligand, or was on Mo or a silicide."], "members": [{"member": "Al₃Ti(110)", "rev-vdW-DF2": 1.21, "r²SCAN+rVV10": 1.31, "optB88-vdW": 1.27, "RPBE": 1.44}, {"member": "C49-TiSi₂(021)", "note": "cyclo[CH2CH2CH2CHCHCH]* moves an atom of the slab by 1.25 Å, so it doesn't simply lie on the face as that was cut.", "rev-vdW-DF2": 1.16, "r²SCAN+rVV10": 1.25, "optB88-vdW": 1.13, "RPBE": 0.91}, {"member": "C54-TiSi₂(111)", "rev-vdW-DF2": 0.95, "r²SCAN+rVV10": 1.03, "optB88-vdW": 0.95, "RPBE": 0.98}, {"member": "C54-TiSi₂(131)", "rev-vdW-DF2": 0.38, "r²SCAN+rVV10": 0.4, "optB88-vdW": 0.49, "RPBE": 0.62}, {"member": "Co(0001)", "rev-vdW-DF2": 0.42, "r²SCAN+rVV10": 0.2, "optB88-vdW": 0.58, "RPBE": 0.69}, {"member": "CsCl-type RuSi(110)", "rev-vdW-DF2": 0.73, "r²SCAN+rVV10": 0.72, "optB88-vdW": 0.85, "RPBE": 0.91}, {"member": "Cu(111)", "rev-vdW-DF2": 0.87, "r²SCAN+rVV10": 0.85, "optB88-vdW": 0.92, "RPBE": 0.95}, {"member": "Ir(100)", "rev-vdW-DF2": 0.39, "r²SCAN+rVV10": 0.36, "optB88-vdW": 0.47, "RPBE": 0.48}, {"member": "Ir(111)", "rev-vdW-DF2": 0.58, "r²SCAN+rVV10": 0.57, "optB88-vdW": 0.66, "RPBE": 0.68}, {"member": "Ir(211)", "rev-vdW-DF2": 0.37, "r²SCAN+rVV10": 0.33, "optB88-vdW": 0.47, "RPBE": 0.54}, {"member": "Mo(110)", "rev-vdW-DF2": 0.31, "r²SCAN+rVV10": 0.33, "optB88-vdW": 0.38, "RPBE": 0.44}, {"member": "Mo(111)", "rev-vdW-DF2": 0.22, "r²SCAN+rVV10": 0.23, "optB88-vdW": 0.27, "RPBE": 0.35}, {"member": "Mo(321)", "rev-vdW-DF2": 0.39, "r²SCAN+rVV10": 0.41, "optB88-vdW": 0.47, "RPBE": 0.46}, {"member": "Mo₃Si(110)", "rev-vdW-DF2": 1.07, "r²SCAN+rVV10": 1.12, "optB88-vdW": 1.2, "RPBE": 1.3}, {"member": "Mo₅Si₃(110)", "rev-vdW-DF2": 0.6, "r²SCAN+rVV10": 0.58, "optB88-vdW": 0.69, "RPBE": 0.72}, {"member": "Ni(111)", "rev-vdW-DF2": 0.55, "r²SCAN+rVV10": 0.59, "optB88-vdW": 0.66, "RPBE": 0.74}, {"member": "Pt(111)", "rev-vdW-DF2": 0.82, "r²SCAN+rVV10": 0.76, "optB88-vdW": 0.93, "RPBE": 0.99}, {"member": "Rh(100)", "rev-vdW-DF2": 0.3, "r²SCAN+rVV10": 0.25, "optB88-vdW": 0.41, "RPBE": 0.47}, {"member": "Rh(111)", "rev-vdW-DF2": 0.5, "r²SCAN+rVV10": 0.49, "optB88-vdW": 0.59, "RPBE": 0.65}, {"member": "Rh(211)", "rev-vdW-DF2": 0.3, "r²SCAN+rVV10": 0.26, "optB88-vdW": 0.4, "RPBE": 0.46}, {"member": "Ru(0001)", "rev-vdW-DF2": 0.46, "r²SCAN+rVV10": 0.44, "optB88-vdW": 0.56, "RPBE": 0.61}, {"member": "Ru(10-11)", "rev-vdW-DF2": 0.04, "r²SCAN+rVV10": 0.04, "optB88-vdW": 0.06, "RPBE": 0.07}, {"member": "Ru(10-15)", "rev-vdW-DF2": 0.18, "r²SCAN+rVV10": 0.16, "optB88-vdW": 0.3, "RPBE": 0.3}, {"member": "RuAl(100)", "rev-vdW-DF2": 1.18, "r²SCAN+rVV10": 1.22, "optB88-vdW": 1.26, "RPBE": 1.38}, {"member": "RuAl(110)", "rev-vdW-DF2": 0.19, "r²SCAN+rVV10": 0.2, "optB88-vdW": 0.24, "RPBE": 0.26}, {"member": "TiN(100)", "rev-vdW-DF2": 1.27, "r²SCAN+rVV10": 1.36, "optB88-vdW": 1.24, "RPBE": 1.26}, {"member": "TiSi(210)", "rev-vdW-DF2": 0.81, "r²SCAN+rVV10": 0.88, "optB88-vdW": 0.91, "RPBE": 1.0}, {"member": "Ti₅Si₃(0001)", "note": "cyclo[CH2CH2CH2CHCHCH]* has no spin in r²SCAN+rVV10, which would make the slab a stronger magnet. Its energy includes rev-vdW-DF2's change with spin less the clean slab's, of -0.04 eV. cyclo[CH2CH2CH2CHCHCH]* had the program's warning on its electronic state: unconfirmed state. chd* has no spin in r²SCAN+rVV10, which would make the slab a stronger magnet. Its energy includes rev-vdW-DF2's change with spin less the clean slab's, of -0.02 eV. chd* had the program's warning on its electronic state: unconfirmed state. H* has no spin in r²SCAN+rVV10, which would make the slab a stronger magnet. Its energy includes rev-vdW-DF2's change with spin less the clean slab's, of -0.03 eV. H* had the program's warning on its electronic state: changed order, unconfirmed state. The top has no spin in r²SCAN+rVV10, which would make the slab a stronger magnet. Its energy includes rev-vdW-DF2's change with spin less the clean slab's, of -0.02 eV. The top had the program's warning on its electronic state: unconfirmed state.", "rev-vdW-DF2": 0.57, "r²SCAN+rVV10": 0.66, "optB88-vdW": 0.69, "RPBE": 0.89}, {"member": "W(110)", "rev-vdW-DF2": 0.26, "r²SCAN+rVV10": 0.25, "optB88-vdW": 0.34, "RPBE": 0.4}, {"member": "hexagonal MoSi₂(10-11)", "rev-vdW-DF2": 0.92, "r²SCAN+rVV10": 0.91, "optB88-vdW": 1.0, "RPBE": 1.17}, {"member": "tetragonal MoSi₂(110)", "rev-vdW-DF2": 0.42, "r²SCAN+rVV10": 0.42, "optB88-vdW": 0.47, "RPBE": 0.57}, {"member": "tetragonal MoSi₂(112)", "rev-vdW-DF2": 0.91, "r²SCAN+rVV10": 0.97, "optB88-vdW": 0.85, "RPBE": 0.84}, {"member": "tetragonal WSi₂(112)", "rev-vdW-DF2": 0.8, "r²SCAN+rVV10": 0.84, "optB88-vdW": 0.82, "RPBE": 0.89}, {"member": "β-Mo₂N(001)", "rev-vdW-DF2": 0.4, "r²SCAN+rVV10": 0.47, "optB88-vdW": 0.41, "RPBE": 0.42}, {"member": "γ-TiAl(110)", "rev-vdW-DF2": 1.03, "r²SCAN+rVV10": 1.06, "optB88-vdW": 1.09, "RPBE": 1.19}], "agreement": {"margin": 0.05, "all methods but RPBE": {"on_each_member's_sign": {"agree": 34, "disagree": 0, "too_close_to_tell": 1}, "on_each_pair's_order": {"agree": 501, "disagree": 18, "too_close_to_tell": 76}}, "all methods": {"on_each_member's_sign": {"agree": 34, "disagree": 0, "too_close_to_tell": 1}, "on_each_pair's_order": {"agree": 477, "disagree": 29, "too_close_to_tell": 89}}, "r²SCAN+rVV10 against rev-vdW-DF2": {"on_each_member's_sign": {"agree": 34, "disagree": 0, "too_close_to_tell": 1}, "on_each_pair's_order": {"agree": 518, "disagree": 2, "too_close_to_tell": 75}, "mean_difference": 0.0103, "mean_absolute_difference_as_percent_of_the_mean_size": 7.0, "mean_absolute_difference_in_changes_between_members_as_percent_of_their_mean_size": 15.9}, "optB88-vdW against rev-vdW-DF2": {"on_each_member's_sign": {"agree": 34, "disagree": 0, "too_close_to_tell": 1}, "on_each_pair's_order": {"agree": 522, "disagree": 3, "too_close_to_tell": 70}, "mean_difference": 0.0706, "mean_absolute_difference_as_percent_of_the_mean_size": 12.6, "mean_absolute_difference_in_changes_between_members_as_percent_of_their_mean_size": 13.9}, "RPBE against rev-vdW-DF2": {"on_each_member's_sign": {"agree": 34, "disagree": 0, "too_close_to_tell": 1}, "on_each_pair's_order": {"agree": 497, "disagree": 11, "too_close_to_tell": 87}, "mean_difference": 0.128, "mean_absolute_difference_as_percent_of_the_mean_size": 23.8, "mean_absolute_difference_in_changes_between_members_as_percent_of_their_mean_size": 28.3}}}]}